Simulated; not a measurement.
{"material": "amorphous In₉₀W₁₀ oxide", "nominal_atomic_percent": {"In": 33.96, "O": 62.26, "W": 3.77}, "how_its_cells_were_made": "The learned potential PET-MAD-S 1.6 cooled 6 melts of about 100 atoms (starting temperature 3000 to 3800 K) at 66 to 84 K/ps, with its pressure corrected to DFT's, to 45% of their starting temperature, and then to 300 K in a few ps. VASP, in r²SCAN+rVV10 without spin, then relaxed each glass's atoms and volume at 0 K. Springs kept the hot anions from pairing. So fast a quench leaves more disorder than a real glass has, and the composition may really crystallise or unmix.", "cell": "Number 5 of 6. One cell's values scatter about the glass's.", "atoms_in_the_cell": {"In": 34, "O": 63, "W": 4}, "structure": {"method": "A learned potential's quench, last relaxed in r²SCAN+rVV10 by our DFT code.", "cubic_cell_side_angstrom": 11.037, "positions_angstrom": {"In": [[9.42, 4.93, 1.25], [0.69, 5.73, 8.01], [1.65, 3.85, 1.36], [7.94, 8.55, 5.62], [6.87, 0.81, 0.51], [3.97, 1.39, 1.6], [4.3, 9.18, 0.82], [4.23, 6.14, 10.22], [1.4, 6.93, 0.4], [0.26, 9.53, 5.89], [1.54, 1.72, 7.24], [6.03, 0.47, 5.53], [1.37, 6.27, 4.01], [9.81, 2.88, 9.7], [2.39, 8.77, 8.09], [5.76, 8.1, 7.98], [8.16, 5.64, 8.62], [8.0, 11.02, 8.56], [3.47, 5.55, 6.77], [6.64, 9.35, 2.85], [7.09, 2.71, 3.19], [6.57, 5.19, 5.81], [9.58, 0.09, 1.14], [9.64, 6.08, 5.19], [7.56, 8.23, 10.86], [6.25, 3.84, 0.01], [9.5, 7.85, 2.59], [4.14, 3.64, 4.35], [2.76, 3.37, 9.49], [5.59, 2.88, 7.98], [6.5, 6.12, 2.36], [1.32, 9.73, 2.59], [1.5, 0.44, 10.46], [4.76, 0.24, 9.16]], "O": [[8.03, 1.74, 5.43], [2.32, 5.06, 10.66], [5.73, 2.44, 1.47], [5.97, 4.71, 3.91], [4.77, 4.25, 9.39], [9.74, 9.56, 10.53], [6.3, 6.89, 9.59], [2.94, 2.89, 2.83], [6.0, 8.04, 1.32], [8.5, 6.76, 1.01], [5.45, 1.93, 4.22], [7.36, 3.96, 7.4], [3.27, 8.92, 2.64], [3.53, 10.93, 10.92], [7.24, 10.19, 4.57], [0.39, 2.78, 3.01], [3.47, 1.71, 8.33], [2.52, 2.26, 0.24], [8.8, 1.9, 8.01], [9.87, 8.43, 4.83], [0.13, 6.96, 9.77], [8.67, 4.24, 5.2], [3.13, 5.46, 4.73], [1.77, 5.78, 2.09], [0.66, 1.88, 9.18], [1.6, 8.52, 4.39], [3.19, 7.82, 10.86], [1.08, 9.55, 9.61], [1.98, 4.04, 7.66], [5.36, 6.49, 6.84], [0.28, 8.26, 1.63], [2.27, 2.19, 5.27], [0.4, 8.07, 7.51], [8.16, 1.23, 2.16], [7.67, 7.38, 3.7], [8.8, 7.63, 9.08], [2.59, 0.45, 2.9], [9.94, 4.49, 8.09], [0.4, 0.15, 4.24], [8.42, 9.47, 1.7], [2.75, 6.63, 8.4], [5.2, 5.38, 0.91], [0.51, 5.87, 5.87], [9.75, 9.93, 7.84], [3.29, 8.08, 6.18], [6.12, 0.87, 7.52], [4.2, 10.42, 5.04], [1.62, 10.63, 6.96], [7.09, 9.47, 7.25], [4.77, 3.87, 6.35], [10.27, 5.93, 3.19], [6.75, 10.14, 10.11], [8.81, 1.07, 10.46], [8.11, 6.61, 6.53], [10.7, 2.4, 6.14], [7.67, 4.28, 1.99], [8.17, 4.29, 10.27], [5.46, 10.75, 1.75], [5.97, 1.87, 9.93], [4.29, 9.38, 8.56], [0.55, 0.18, 1.28], [5.17, 7.97, 4.16], [10.8, 3.78, 0.34]], "W": [[1.44, 1.6, 3.8], [8.99, 2.84, 6.42], [10.39, 8.68, 9.12], [3.67, 8.8, 4.57]]}}, "density": {"method": "The volume that VASP's r²SCAN+rVV10 gave after the learned potential's quench.", "known_error": "It was 4% from the measured density (root mean square) in 45 oxide glasses and dense films.", "g_per_cm3": 6.98}, "thermal_conductivity": {"method": "Calculated by the harmonic theory of Allen and Feldman, in r²SCAN+rVV10 without spin, by our plane-wave PAW DFT code. That relaxed the cell's atoms again at its volume, to 0.003 eV/Å, and found its force constants by perturbation theory, at 500 eV and Γ. They were interpolated to 4×4×4 wavevectors, with the long-ranged forces of the Born charges. A mode's diffusivity sums its couplings to the others by the heat flux, and we gave that sum's delta function a Gaussian's standard deviation of 0.94 meV, which is four spacings of the lower half of the modes. The modes have Bose–Einstein statistics, and the structure is frozen at every temperature. Anharmonicity, the long free paths of sound waves, any electrons' heat and a film's interfaces are left out.", "known_error": "It usually reads low, and it failed its check on films. For about 55 bulk oxide glasses at room temperature, it gave a median 0.8 of the measured value, and 0.65 to 1.1 for eight in ten. About a quarter of those were measured as diffusivities, which we multiplied by our own heat capacities. For 19 oxide and nitride films the median was 0.8 too, but that range was 0.5 to 1.6, and it predicted the changes between one laboratory's films no better than assuming none. In–Zn and In–Ga–Zn oxides read 0.45 to 0.75, and no oxide of Hf or Zr could be checked. Other temperatures are nearly unchecked, and the cold values can be much lower still, as Si₃N₄'s was at 100 K.", "at_300_k_w_per_m_k": 0.716, "along_x_y_and_z_at_300_k_w_per_m_k": [0.7, 0.743, 0.705], "by_temperature_w_per_m_k": {"100 K": 0.411, "150 K": 0.534, "200 K": 0.619, "250 K": 0.676, "300 K": 0.716, "400 K": 0.764, "500 K": 0.79, "600 K": 0.805}}, "dielectric_response": {"method": "Perturbation theory in r²SCAN+rVV10 by our DFT code, on a shifted 2×2×2 mesh, with the ions' part from the harmonic modes at Γ. One soft mode can dominate that part in a cell.", "known_error": "These weren't themselves checked against measurements. In 356 oxide cells both constants were a median 2% above those of a method in VASP, whose static constant erred by about 25% against measured oxides. That one was 1.6 to 1.8 times too high for five of nine films with much La or Zr, and only 0.4 to 0.6 of the four highest measured constants, those of Nb₂O₅, SrTa₂O₆, LaLuO₃ and a bismuth borate.", "electronic_dielectric_constant": 4.46, "static_dielectric_constant": 17.5, "mean_born_charges_e": {"In": 3.33, "O": -2.15, "W": 5.52}}, "run_times": ["r²SCAN+rVV10 relaxation, perturbation theory with a field and Allen–Feldman sums in our DFT code (101 atoms): 644 s on 16 vCPUs (AMD EPYC)."]}